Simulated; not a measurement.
{"formula": "KCuSe", "space_group": "P6_3/mmc", "property": "large polarons", "method": {"name": "r²SCAN, by Fröhlich's model and Feynman's solution of it, from the band masses, the Born charges and the vibrations at Γ", "program": "dft", "known_error": "In our tests on six simple semiconductors and halides, the electrons' coupling lay within 20% of the value that follows from measurements in five (listed by Devreese, arXiv:cond-mat/0004497) and was half of it in CuCl (whose measured phonon we took from memory), and holes, edges of d or f bands and compounds of Pb, Bi or Po weren't tested."}, "notes": ["Spin–orbit coupling is left out. Where an edge is made of the levels of Se, other than s levels, it can change that carrier's mass severalfold, and the other values change with the mass.", "Masses are in electron masses, at the polar phonons' energy from each band edge, and α is the Fröhlich coupling. The model leaves out short-range forces, which can trap a carrier whatever its α.", "The remaining notes are on the crystal's structure and ground state.", "A real form can lie above another if it is made at high pressure or temperature. DFT can also misrank two forms, as r²SCAN puts rutile above anatase, and hcp Co above bcc.", "r²SCAN puts Cu's and Ag's filled d levels too high, so such a compound's gap is typically 0.6 to 1.1 eV too narrow, and can close."], "caution": "Some of these results are doubtful; see the notes after them.", "structure": {"cell": {"a": 4.157, "c": 9.654}, "sites": [["K", "2a", 0, 0, 0], ["Cu", "2c", "1/3", "2/3", 0.25], ["Se", "2d", "1/3", "2/3", 0.75]], "relaxed_in": "r²SCAN", "starting_structure": "a measured one from the Crystallography Open Database"}, "values": {"electron_frohlich_coupling": 0.503, "electron_polaron_binding_meV": 11, "electron_polaron_mass_m_e": 0.14, "hole_frohlich_coupling": 0.999, "hole_polaron_binding_meV": 23, "hole_polaron_mass_m_e": 0.57, "mean_longitudinal_polar_phonon_meV": 22}, "ground_state": {"method": "r²SCAN", "program": "dft", "energy_above_hull_meV_per_atom": 13, "magnetic_order": "none"}, "notes_on_the_results": {"notes": ["ε∞ is 6.57 and ε₀ is 9.55, and 1/ε∞ − 1/ε₀, as a mean over directions, is 0.0512. The longitudinal polar modes that screen most lie between 14 and 26 meV.", "Electrons, at Γ: the conductivity mass is 0.13, and α uses ⟨√m⟩² = 0.14. Summed over the polar modes, α is 0.50, and with a mean phonon of 22 meV the length √(ħ/2mω) is 35.5 Å. The polaron is bound by 11.3 meV, and its mass is 0.14. By direction and band, the masses run from about 0.090 to 0.42 or more, so one mass stands for them only roughly.", "Holes, at Γ: the conductivity mass is 0.45, and α uses ⟨√m⟩² = 0.49, over 2 bands. Summed over the polar modes, α is 1.00, and with a mean phonon of 22 meV the length √(ħ/2mω) is 18.8 Å. The polaron is bound by 22.5 meV, and its mass is 0.57. With the band's anisotropy, the coupling adds to the polaron's mass, to first order, as α = 1.26 would in a round band. By direction and band, the masses run from about 0.083 to 6.6 or more, so one mass stands for them only roughly.", "Each band within 0.12 eV of an edge is calculated out to 0.4 Å⁻¹ from it, and interpolated smoothly between the calculated directions. The conductivity mass is from the carriers' mean squared speed in those bands, by Boltzmann's weights. Their kT is set to two fifths of the phonons' energy, so that a parabolic band's current would be carried at that energy.", "For the coupling and the range of masses, a band is taken as a parabola in each direction, which understates α and the polaron's mass where it flattens further out. Where it doesn't reach the phonons' energy, the parabola is fitted where it comes nearest to that, and is rough. In the coupling, a split-off band counts by its Boltzmann factor at 300 K, or is left out if it's over 0.04 eV away and flat in some direction. A polaron's mass is the conductivity mass times the factor that Feynman's whole solution gives for the ellipsoid that best fits its band.", "With so narrow a calculated gap, ε∞ and a light band's mass can be far off, and the polarons' values with them.", "The remaining notes are on the crystal's structure and ground state.", "Another structure of this formula, one from Alexandria in space group Cmcm, lies 8 meV per atom below the crystal."]}, "run_times": {"this_property": ["r²SCAN DFPT Γ-point phonons, permittivity and Born charges with their ground state (6 atoms, 324 k-points, further k-points of its own for the field's response): 51 s on 16 vCPUs (Intel Xeon).", "r²SCAN single point with band energies (6 atoms, 256 k-points, bands at 42 k-points): 17 s on 4 vCPUs (Intel Xeon).", "r²SCAN single point with band energies (6 atoms, 256 k-points, bands at 169 k-points): 22 s on 4 vCPUs (Intel Xeon).", "Together these used 16 vCPU-minutes."]}}